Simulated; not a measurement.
{"formula": "MnHC2O3", "space_group": "P2_1/c", "property": "relaxed structure and formation energy", "method": {"name": "r²SCAN", "program": "dft", "known_error": "On oxides and halides in our tests, it missed measured formation enthalpies by 0.07 eV per atom and volumes by 1% on average. Its competing phases and elements may have used any of our builds. Put on one zero, their energies agreed within 0.13 meV per atom in nine of ten, but about one magnetic run in fifty ended in another state."}, "notes": ["The hull is built from a list of measured and predicted phases of these elements, in the same method. Most of those were relaxed by a learned potential and then loosely by DFT, which in a few left the potential's cell as it was.", "In our tests the cohesive energies of 22 transition metals missed by 0.4 eV per atom on average, and a compound carries its elements' errors in proportion.", "A label such as C1 counts that element's sites, in the structure's order.", "Its gap is called direct or indirect in the zone of the magnetic cell, which is twice as large as the crystal's primitive cell and folds its bands.", "r²SCAN can choose the wrong magnetic order, or give one to a crystal that really has none."], "caution": "Some of these results are doubtful; see the notes after them.", "values": {"formation_energy_eV_per_atom": -1.059, "energy_above_hull_meV_per_atom": 245, "cohesive_energy_eV_per_atom": 5.25, "band_gap_eV": 1.47, "gap_is_direct": false, "least_direct_gap_eV": 1.48, "density_g_per_cm3": 2.91, "volume_Å3_per_atom": 10.42, "magnetic_order": "antiferromagnetic", "kind_of_order_is_decided_in_this_method": true, "net_moment_μB_per_formula_unit": 0.0, "dimensions_of_bonding": 3, "is_polar": false, "nearest_neighbours_Å": {"H–O": 0.97, "C–O": 1.25, "Mn–O": 2.1}, "neighbours": {"Mn": "6 O at 2.10 to 2.34 Å [MnO₆ octahedron, uneven bonds, angles 79 to 106°]", "H": "1 O at 0.97 Å, facing 1 O at 1.93 Å (O–H···O 158°)", "C1 and C2": "1 O at 1.25 to 1.26 Å and 2 C at 1.47 Å", "O1": "1 C at 1.25 Å and 1 Mn at 2.12 Å (C–O–Mn 134°)", "O2": "1 H at 0.97 Å and 3 Mn (1 at 2.10, 1 at 2.12 and 1 at 2.18 Å)", "O3": "1 C at 1.26 Å and 2 Mn at 2.25 and 2.34 Å"}, "shortest_distances_of_other_pairs_Å": {"Mn–Mn": 3.19}, "lowest_mixture_of_other_formulas": [{"formula": "MnCO3", "space_group": "R-3c", "share_of_atoms": 0.476, "formation_energy_eV_per_atom": -1.742, "structure_is_from": "the Materials Project"}, {"formula": "MnO(OH)", "space_group": "P2_1/c", "share_of_atoms": 0.191, "formation_energy_eV_per_atom": -1.707, "structure_is_from": "the Materials Project"}, {"formula": "C", "share_of_atoms": 0.191}, {"formula": "H2O", "space_group": "Cmc2_1", "share_of_atoms": 0.143, "formation_energy_eV_per_atom": -1.045, "structure_is_from": "the Materials Project"}], "energy_above_that_mixture_meV_per_atom": 245}, "structure": {"cell": {"a": 3.365, "b": 10.214, "c": 8.686, "beta": 102.14}, "sites": [["Mn", "4e", 0.2025, 0.1159, 0.4202], ["H", "4e", 0.1407, 0.6422, 0.8314], ["C", "4e", 0.3517, 0.082, 0.9451], ["C", "4e", 0.4439, 0.5491, 0.3935], ["O", "4e", 0.1691, 0.1794, 0.8774], ["O", "4e", 0.2198, 0.5971, 0.9316], ["O", "4e", 0.3791, 0.6092, 0.2641]], "relaxed_in": "r²SCAN", "before_relaxation": {"source": "a measured one from the Crystallography Open Database", "space_group": "P2_1/c", "cell": {"a": 3.377, "b": 10.268, "c": 8.576, "beta": 99.81}, "sites": [["Mn", "4e", 0.2105, 0.116, 0.42], ["H", "4e", 0.1705, 0.6313, 0.8464], ["C", "4e", 0.3562, 0.0813, 0.9458], ["C", "4e", 0.4312, 0.5512, 0.3954], ["O", "4e", 0.1764, 0.1787, 0.8786], ["O", "4e", 0.2274, 0.5962, 0.9303], ["O", "4e", 0.3501, 0.614, 0.2673]]}}, "measured": ["Measured at 20 K: a = 3.377 Å, b = 10.268 Å, c = 8.576 Å and β = 99.81° (Yufit et al., Chemical Communications, 1999; COD 7115206). The relaxed volume is 0.4% smaller. In the measured cell, the relaxed fractional coordinates put every atom but H within 0.12 Å of its measured place, and every H within 0.19 Å. A measured place of H is often rough, above all where it was found with X-rays, which hardly see H and put it too near the atom that it is bonded to."], "notes_on_the_results": {"notes": ["DFT reaches this structure both by itself and after a learned potential has taken the relaxation's first steps. No distortion of lower symmetry was looked for, except any that an order of spins or orbitals brings, so the crystal may be unstable against one.", "Through its 6 O, Mn shares edges with 4 Mn. That count leaves out C.", "The formation energy is relative to antiferromagnetic δ-Mn (lower in r²SCAN than its usual form), H₂ molecules, graphite and O₂ molecules.", "No other structure of this formula was found to lie lower.", "Without a U, the gap in r²SCAN of a compound with moments on an open d shell can be several times too narrow."]}, "run_times": {"relaxation_and_ground_state": ["The learned potential PET-OMat, first guess at the structure, which DFT may not use (28 atoms): 10 s on 4 vCPUs (Intel Xeon).", "r²SCAN single point, 21 runs (spin-polarised): from 7 s (28 atoms, 48 k-points, light settings) to 31 s (56 atoms, 72 k-points) on 16 vCPUs (AMD EPYC), summing to 4.9 min.", "r²SCAN relaxation, 3 runs (spin-polarised): from 18 s (28 atoms, 20 k-points, 8 steps) to 32 s (56 atoms, 20 k-points, 7 steps) on 16 vCPUs (AMD EPYC), summing to 74 s.", "r²SCAN single point with band energies, 3 runs (56 atoms, 72 k-points, spin-polarised): from 40 s (bands at 15 k-points) to 88 s (bands at 77 k-points) on 16 vCPUs (AMD EPYC), summing to 3.1 min.", "Together these used 2.5 vCPU-hours."]}}